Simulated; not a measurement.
{"formula": "GeNb2O6", "space_group": "C2/c", "property": "Bader charges", "method": {"name": "r²SCAN, with Bader's analysis of the density", "program": "our DFT code", "known_error": "In our tests on over 100 crystals, our DFT code's and VASP's mean charges of an element differed by 0.01 e in the median, and by about 0.3 e at most, in perchlorates, where our DFT code's match a calculation with all the electrons."}, "notes": ["Sites are numbered by element in the order of the structure's list, and are given only where an element's atoms differ by 0.05 e or more.", "A Bader charge is not an oxidation state: in a salt it's usually smaller, and in an alloy it also counts how the atoms share the space.", "Our own script averages the atoms' charges, and gives any maximum of the density on a bond between two like atoms of a non-metal or metalloid to those atoms.", "The remaining notes are on the crystal's structure and ground state.", "The gap in r²SCAN is typically 20 to 30% too narrow, by our tests."], "caution": "The crystal's structure or ground state is in some doubt; see the notes after the results.", "values": {"mean_charges_e": {"Ge": 1.44, "Nb": 2.88, "O": -1.2}, "charges_of_unlike_sites_e": {"O1": -1.22, "O2": -1.12, "O3": -1.25}, "mean_basin_volumes_Å3": {"Ge": 17.2, "Nb": 9.2, "O": 13.1}}, "structure": {"cell": {"a": 16.8, "b": 4.887, "c": 5.552, "beta": 90.51}, "sites": [["Ge", "4e", 0, 0.1832, 0.25], ["Nb", "8f", 0.1682, 0.2432, 0.6785], ["O", "8f", 0.0685, 0.0801, 0.6006], ["O", "8f", 0.142, 0.4567, 0.9356], ["O", "8f", 0.2183, 0.0633, 0.3496]], "relaxed_in": "r²SCAN", "starting_structure": "a calculated one from the Open Quantum Materials Database"}, "ground_state": {"method": "r²SCAN", "program": "our DFT code", "energy_above_hull_meV_per_atom": 23, "magnetic_order": "none"}, "notes_on_the_results": {"notes": ["The remaining notes are on the crystal's structure and ground state.", "Another structure of this formula, one built by analogy with a form of SnNb₂O₆, in space group Cc, lies 6 meV per atom below the crystal."]}, "run_times": {"this_property": ["Our DFT code, r²SCAN single point with Bader charges (18 atoms, 192 k-points): 11 s on 16 vCPUs (AMD EPYC)."]}}